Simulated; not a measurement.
{"formula": "Al2TeSe2", "space_group": "I4_1md", "property": "point defect", "of": {"defect": "Te on Se's site"}, "method": {"name": "r²SCAN+rVV10 supercell at one k-point, searched from several starting structures in PBEsol, corrected for its size, and set against HSE06's band edges", "program": "VASP 6.6.1, with our DFT code for the band edges and the permittivity, and pydefect 0.10.1 for the correction"}, "notes": ["Charges from +2 to −4 were calculated, in a supercell of 50 atoms whose images lie 10.7 Å apart. There, at one mean-value k-point, away from Γ, VASP relaxed 24 defect structures with PBEsol, and then, with r²SCAN+rVV10, the best at each charge that the defect held. A relaxation stops, often at its first step in the second functional, once it is predicted to gain under 4 meV more in the first or 8 meV in the second, and that gain is counted. One that runs out of steps may have up to 50 meV left. The size correction (after Kumagai and Oba) uses a static permittivity of 6.8 to 8.1 by axis.", "The remaining notes are on the crystal's structure and ground state.", "The gap in r²SCAN+rVV10 is typically 20 to 30% too narrow, by our tests.", "With spin–orbit coupling a gap in r²SCAN+rVV10 is usually too narrow, so it needn't be nearer the real one than the gap without."], "caution": "Some of these results are doubtful; see the notes after them.", "structure": {"cell": {"a": 7.27, "c": 10.669}, "sites": [["Al", "8b", 0, 0.2213, 0], ["Te", "4a", 0, 0, 0.6017], ["Se", "8b", 0, 0.25, 0.2249]], "relaxed_in": "r²SCAN+rVV10", "starting_structure": "a calculated one, made by putting other elements into a structure from the Materials Project or the Crystallography Open Database and relaxing it with the learned potential PET-OMat"}, "values": {"host_band_gap_eV": 3.29, "stable_charges": [0, -2], "further_charges_may_be_stable": true, "transition_levels": [{"charges": "0/-2", "above_valence_band_eV": 3.1, "below_conduction_band_eV": 0.19}], "formation_energy_with_fermi_level_at_valence_band_top_eV": {"+2": 0.94, "+1": 0.34, "0": 0.14, "-1": 3.32, "-2": 6.34, "-3": 9.97, "-4": 13.21}, "formation_energy_with_fermi_level_in_mid_gap_eV": 0.14, "growth_for_these_energies": {"favours_the_defect": "most", "chemical_potentials_from_elements_at_0_K_eV": {"Te": 0.0, "Se": -0.82}, "in_equilibrium_with": ["solid Al₂Te₃ from the Materials Project"]}, "opposite_growth": {"chemical_potentials_from_elements_at_0_K_eV": {"Te": 0.0, "Se": -0.71}, "in_equilibrium_with": ["solid Al₂Se₃ (structure by analogy)"], "adds_to_formation_energy_eV": 0.11}, "capture_of_a_carrier": {"charge_before": -2, "captures": "hole", "zero_phonon_line_eV": 3.02, "relaxation_energy_eV": 0.96, "mean_phonon_energy_meV": 27, "huang_rhys_factor": 35.8, "classical_barrier_to_nonradiative_capture_eV": 1.1, "emission_peak_if_radiative_eV": 2.06, "emission_width_at_300_K_eV": 0.55}}, "ground_state": {"method": "r²SCAN+rVV10", "program": "our DFT code", "energy_above_hull_meV_per_atom": 0, "magnetic_order": "none"}, "notes_on_the_results": {"notes": ["Aligned by the mean electrostatic potential, HSE06's valence-band top lies 0.30 eV below r²SCAN+rVV10's, and its conduction-band bottom 0.10 eV above r²SCAN+rVV10's, whose gap is 2.88 eV with the supercell's settings. These values leave out spin–orbit coupling, which narrows the ground state's gap by 0.12 eV. Unless it is said below, a deep level stays put while those edges move, so its depth changes by that edge's shift.", "The level (0/−2) takes more than one electron at once, but there the charge −1 lies 0.08 eV higher, so near that a negative U isn't shown. No positive state was found to be stable in the gap (though the crossing (+1/0) lies only 0.19 eV inside the valence band).", "At a charge of 0, it has 3 Al at 2.60 to 2.63 Å, where Se had 3 Al at 2.41 to 2.44 Å. At a charge of −2, it has 3 Al at 2.60 to 2.82 Å, where Se had 3 Al at 2.41 to 2.44 Å, and lies 0.3 Å off the site, and one Al atom has moved 0.7 Å away from the defect's site.", "At a charge of −4 it or the atoms near it can rearrange, but the best such structure that was found misses being stable by 0.29 eV where it comes nearest: it has 3 Al at 2.59 to 2.78 Å, where Se had 3 Al at 2.41 to 2.44 Å, and lies 0.3 Å off the site, and 4 Al atoms have moved 0.6 to 0.7 Å off their sites.", "At a charge of −2 the defect can capture a hole from the valence-band top, which frees 3.02 eV. The atoms then move, by 7.6 amu^½ Å in mass-weighted distance, and give 0.96 eV to phonons, so the emission peaks at 2.06 eV. Of that relaxation, 0.05 eV is the correction for the cell's size, mostly for the ions' polarisation beyond it. The motion and its forces are only those within the cell. By the forces that set off that motion, the phonons' mean energy is 27 meV, and so the Huang–Rhys factor is 36. That makes the band 0.38 eV wide at half its height in the cold, and 0.55 eV at 300 K. The two states' parabolas cross 1.1 eV up, which is the classical barrier to capture without light. Any error in HSE06's gap passes into these energies. This capture is at the level (−1/−2), 3.02 eV above the valence-band top and 0.26 eV below the conduction-band bottom. That isn't among the levels above, since the state at a charge of −1 misses being stable by 0.08 eV where it comes nearest. In that state, with one unpaired electron and 58% of the atoms' spin on one Se, one Al and one Te, it has 3 Al at 2.61 to 2.72 Å, where Se had 3 Al at 2.41 to 2.44 Å. Stiff modes rule the phonons' mean energy, so the Huang–Rhys factor is a lower bound. In our tests in GaN, this method's emission peaks were 0.15 to 0.9 eV too low.", "At a charge of −4 at least one starting structure didn't settle, or rearranged the whole cell, and is left out. That near the conduction-band bottom, and at so high a charge, (0/−2) may not lie in the gap at all, given the error of the correction for the cell's size.", "With the Fermi level less than 0.12 eV below the conduction-band bottom its energy is below zero, so it would form until it had pushed the Fermi level back.", "At a charge of +2 and +1, where it isn't stable, the last carriers may be the band's own, which only so small a cell holds near the defect. The size correction reaches 2.0 eV, so the energy at a charge of −4 is less sure. An electron that might trap itself beside it wasn't sought. Only the nearest neighbours are listed, so longer bonds may be left out. HSE06 often makes so wide a gap too narrow, by a few tenths of an eV or, in the widest, by over 2 eV, so levels may lie further from one edge or both than is given, and one just inside the true gap may be missed. The edges' error also passes into the formation energies of charged states, and of those with a shallow or localised carrier."], "on_the_method": {"known_error": "This sort of defect wasn't checked systematically, but donors' levels deeper than 0.1 eV were 0.4 eV from measured ones on average, and anion vacancies' 0.6 eV; formation energies were 0.5 eV off for Schottky and Frenkel pairs, nearly all in halides, and a like calculation of neutral oxygen vacancies was 0.8 eV off."}}, "run_times": {"this_property": ["Our DFT code, r²SCAN single point, 2 runs (10 atoms): 10 s (75 k-points) and 13 s (5×5×5 k-mesh) on 4 vCPUs (AMD EPYC).", "Our DFT code, r²SCAN single point with band energies, 2 runs (10 atoms, 75 k-points): 21 s (bands at 43 k-points) and 21 s (bands at 28 k-points) on 4 vCPUs (AMD EPYC).", "Our DFT code, HSE06 single point with band energies (10 atoms, 75 k-points, bands at 2 k-points): 1.7 min on 16 vCPUs (Intel Xeon).", "Our DFT code, r²SCAN single point with band energies (10 atoms, 75 k-points, bands at 4 k-points): 13 s on 4 vCPUs (Intel Xeon).", "Our DFT code, r²SCAN DFPT Γ-point phonons, permittivity and Born charges with their ground state (10 atoms, 75 k-points, further k-points of its own for the field's response): 65 s on 16 vCPUs (Intel Xeon).", "pydefect, finite-size charge corrections, 29 runs: 1 to 4 s each on 4 vCPUs (AMD EPYC), summing to 68 s.", "Its runs, timed or not, include those on the perfect crystal, and any on an element, but not those behind its hull of competing phases."]}}